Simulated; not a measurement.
{"formula": "ScRu5Ga4", "space_group": "P4/mmm", "property": "electric field gradients and quadrupole couplings", "method": {"name": "r²SCAN", "program": "dft", "known_error": "In our tests on 74 crystals, none a known magnet or with a U, 83 quadrupole couplings lay typically 10% from the measured ones, but small ones can be far off, and in four salts with nearly degenerate d orbitals Fe's Mössbauer splittings were mostly 1.6 to 3 times too large."}, "notes": ["The gradients are for atoms at rest. Vzz is the tensor's principal value of largest size. A coupling is the size of eQVzz/h, for the isotope's tabulated quadrupole moment Q (Stone, IAEA, INDC(NDS)-0833, 2021). A site's number counts its element's sites in the structure's order.", "The gradients are those of the magnetic state, whose order, uneven filling of the orbitals or slight distortion can give a site a gradient or an asymmetry that the structure's symmetry forbids. Where it makes a site's atoms differ, the largest is given. An NQR line leaves out the hyperfine field of that order, which would split it."], "caution": "Some of these results are doubtful; see the notes after them.", "structure": {"cell": {"a": 3.059, "c": 15.034}, "sites": [["Sc", "1a", 0, 0, 0], ["Ru", "1d", 0.5, 0.5, 0.5], ["Ru", "2h", 0.5, 0.5, 0.1117], ["Ru", "2h", 0.5, 0.5, 0.3046], ["Ga", "2g", 0, 0, 0.2051], ["Ga", "2g", 0, 0, 0.4018]], "relaxed_in": "r²SCAN", "starting_structure": "a calculated one from the Alexandria database"}, "values": {"sites": {"Sc": {"Vzz_1e21_V_per_m2": -0.2, "asymmetry": 0.0, "isotope": "45Sc", "quadrupole_coupling_size_MHz": 1.08, "highest_NQR_line_MHz": 0.231}, "Ru1": {"Vzz_1e21_V_per_m2": -1.66, "asymmetry": 0.0, "isotope": "101Ru", "quadrupole_coupling_size_MHz": 18.4, "highest_NQR_line_MHz": 5.53}, "Ru2": {"Vzz_1e21_V_per_m2": 0.61, "asymmetry": 0.0, "isotope": "101Ru", "quadrupole_coupling_size_MHz": 6.76, "highest_NQR_line_MHz": 2.03}, "Ru3": {"Vzz_1e21_V_per_m2": -1.36, "asymmetry": 0.0, "isotope": "101Ru", "quadrupole_coupling_size_MHz": 15.1, "highest_NQR_line_MHz": 4.53}, "Ga1": {"Vzz_1e21_V_per_m2": -1.04, "asymmetry": 0.0, "Vzz_axis": "along c", "isotope": "69Ga", "quadrupole_coupling_size_MHz": 4.32, "highest_NQR_line_MHz": 2.16}, "Ga2": {"Vzz_1e21_V_per_m2": 0.22, "asymmetry": 0.0, "Vzz_axis": "along c", "isotope": "69Ga", "quadrupole_coupling_size_MHz": 0.913, "highest_NQR_line_MHz": 0.456}}}, "ground_state": {"method": "r²SCAN", "program": "dft", "energy_above_hull_meV_per_atom": 70, "magnetic_order": "ferromagnetic", "kind_of_order_is_decided_in_this_method": false}, "notes_on_the_results": {"notes": ["By Löwdin's projections, Ga1's p orbital along the axis of Vzz holds 0.77 electrons, and the two across it 0.72 each on average; Ga2's p orbital along the axis of Vzz holds 0.72 electrons, and the two across it 0.72 each on average. These counts move charge from anions to cations, so they compare only between sites with like neighbours, and to about 0.03 electron. In our tests an imbalance of under 0.2 electron followed the gradient poorly.", "At Sc, Ru1, Ru2 and Ru3, a coarser mesh of k-points may change the gradient by up to a quarter, or by 0.04 × 10²¹ V/m² where it is small.", "The remaining notes are on the crystal's structure and ground state.", "The magnetic order is undecided, since the lowest states are too close to rank with confidence. DFT often gives a metal weak moments that the real one lacks, so this one's may not be real."]}, "run_times": {"this_property": ["r²SCAN single point with electric field gradients, 2 runs (10 atoms, spin-polarised): 61 s (1,350 k-points) and 1.7 min (2,888 k-points) on 16 vCPUs (AMD EPYC).", "r²SCAN single point (10 atoms, 676 k-points, spin-polarised): 52 s on 16 vCPUs (AMD EPYC).", "Together these used 57 vCPU-minutes."]}}